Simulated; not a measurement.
{"formula": "Sr3Sc2O6", "space_group": "I4/mmm", "property": "point defect", "of": {"defect": "Li on Sr's site", "site": ["Sr", "4e", 0, 0, 0.1811]}, "method": {"name": "r²SCAN supercell at one k-point, searched from several starting structures in PBEsol, corrected for its size, and set against HSE06's band edges", "program": "VASP 6.6.1, with our DFT code for the band edges and the permittivity, and pydefect 0.10.1 for the correction", "known_error": "Twenty-four acceptors' levels were 0.26 eV from measured ones on average, and mostly too deep, and localised holes were up to 0.8 eV too deep; formation energies were 0.5 eV off for Schottky and Frenkel pairs, nearly all in halides, and a like calculation of neutral oxygen vacancies was 0.8 eV off."}, "notes": ["Charges from +1 to −1 were calculated, in a supercell of 99 atoms whose images lie 12.2 Å apart. There, at one mean-value k-point, away from Γ, VASP relaxed eleven defect structures with PBEsol, and then, with r²SCAN, the best at each charge that the defect held. A relaxation stops, often at its first step in the second functional, once it is predicted to gain under 4 meV more in the first or 8 meV in the second, and that gain is counted. One that runs out of steps may have up to 50 meV left. The size correction (after Kumagai and Oba) uses a static permittivity of 14 to 30 by axis. Of two sites it is on the one that is lowest at a charge of −1, by 0.28 eV in PBEsol. Its other charges were started only there, and on another site its levels may differ.", "The remaining notes are on the crystal's structure and ground state.", "The gap in r²SCAN is typically 20 to 30% too narrow, by our tests."], "caution": "Some of these results are doubtful; see the notes after them.", "structure": {"cell": {"a": 4.056, "c": 20.066}, "sites": [["Sr", "2a", 0, 0, 0], ["Sr", "4e", 0, 0, 0.1811], ["Sc", "4e", 0, 0, 0.3986], ["O", "4e", 0, 0, 0.3013], ["O", "8g", 0, 0.5, 0.0826]], "relaxed_in": "r²SCAN", "starting_structure": "a calculated one, made by putting other elements into a structure from the Materials Project or the Crystallography Open Database and relaxing it with the learned potential PET-OMat"}, "values": {"host_band_gap_eV": 4.04, "stable_charges": [0, -1], "further_charges_may_be_stable": true, "transition_levels": [{"charges": "0/-1", "above_valence_band_eV": 0.62, "below_conduction_band_eV": 3.42, "kind": "hole localised at the defect"}], "formation_energy_with_fermi_level_at_valence_band_top_eV": {"+1": 2.01, "0": 1.96, "-1": 2.58}, "formation_energy_with_fermi_level_in_mid_gap_eV": 0.55, "growth_for_these_energies": {"favours_the_defect": "most", "chemical_potentials_from_elements_at_0_K_eV": {"Li": -2.65, "Sr": -4.85}, "in_equilibrium_with": ["the phases into which the crystal would decompose, in its place", "O₂ gas at 1000 K and 1 bar", "solid SrO from the Materials Project", "solid SrSc₂O₄ from the Materials Project", "solid LiScO₂ from the Materials Project"]}, "unpaired_electrons": {"0": 1, "-1": 0}, "capture_of_a_carrier": {"charge_before": 0, "captures": "electron", "zero_phonon_line_eV": 3.42, "relaxation_energy_eV": 0.94, "mean_phonon_energy_meV": 57, "huang_rhys_factor": 16.4, "classical_barrier_to_nonradiative_capture_eV": 1.65, "emission_peak_if_radiative_eV": 2.49, "emission_width_at_300_K_eV": 0.61}}, "ground_state": {"method": "r²SCAN", "program": "our DFT code", "energy_above_hull_meV_per_atom": 35, "magnetic_order": "none"}, "notes_on_the_results": {"notes": ["Aligned by the mean electrostatic potential, HSE06's valence-band top lies 0.74 eV below r²SCAN's, and its conduction-band bottom 0.31 eV above r²SCAN's, whose gap is 3.00 eV with the supercell's settings. Unless it is said below, a deep level stays put while those edges move, so its depth changes by that edge's shift.", "At the level (0/−1) the hole is localised on a single O (one with 2 Sc and 3 Sr neighbours). Its energy is taken from the orbital that it empties, in the distorted cell with that orbital filled, since r²SCAN would spread it out, and moves with the valence-band top from r²SCAN to HSE06. It isn't known whether the defect can turn positive, since no starting structure put a second hole into the first one's distortion.", "At a charge of −1, it has 3 O at 1.92 to 2.06 Å, where Sr had 9 O at 2.41 to 2.89 Å (of which 6 O are now 3.16 to 4.21 Å away), and lies 1.2 Å off the site. At a charge of 0 the defect has the localised hole. 60% of its orbital is on one O, with 24% in all on three more O nearby. The first O's 2 bonds to Sc, of 2.05 Å, lengthen by 0.08 Å, and its 3 bonds to Sr, of 2.54 to 2.80 Å, lengthen by between 0.06 and 0.11 Å.", "At a charge of +1 it or the atoms near it can rearrange, but the best such structure that was found misses being stable by 0.05 eV where it comes nearest: it has 4 O at 2.09 to 2.24 Å, where Sr had 9 O at 2.41 to 2.89 Å (of which 5 O are now 3.57 to 3.79 Å away), and lies 1.0 Å off the site, and 3 O atoms have moved 0.8 to 1.1 Å off their sites, and two O have formed a bond of 1.52 Å.", "These energies put the crystal 35 meV per atom above its competing phases of other formulas, so it is taken as level with them, which narrows the chemical potentials' range or fixes them.", "At a charge of 0 the defect can capture an electron from the conduction-band bottom, which frees 3.42 eV. The atoms then move, by 2.4 amu^½ Å in mass-weighted distance, and give 0.94 eV to phonons, so the emission peaks at 2.49 eV. Of that relaxation, 0.35 eV is the correction for the cell's size, mostly for the ions' polarisation beyond it. The motion and its forces are only those within the cell. By the forces that set off that motion, the phonons' mean energy is 57 meV, and so the Huang–Rhys factor is 16. That makes the band 0.54 eV wide at half its height in the cold, and 0.61 eV at 300 K. The two states' parabolas cross 1.7 eV up, which is the classical barrier to capture without light. Any error in HSE06's gap passes into these energies. Stiff modes rule the phonons' mean energy, so the Huang–Rhys factor is a lower bound. The electron is taken from its band's edge, though by this method it first traps itself in this crystal, by perhaps 0.25 eV, which would lower the zero-phonon line by as much. In our tests in GaN, this method's emission peaks were 0.15 to 0.9 eV too low.", "By this method a hole also traps itself in the perfect crystal, by perhaps 0.30 eV, so no more than the rest of its depth binds it to the defect.", "O₂ is taken as no richer than at 1000 K and 1 bar, and all else is at 0 K. With the Fermi level less than 1.47 eV below the conduction-band bottom its energy is below zero, so it would form until it had pushed the Fermi level back.", "Only the nearest neighbours are listed, so longer bonds may be left out. HSE06 often makes so wide a gap too narrow, by a few tenths of an eV or, in the widest, by over 2 eV, so levels may lie further from one edge or both than is given, and one just inside the true gap may be missed. The edges' error also passes into the formation energies of charged states, and of those with a shallow or localised carrier."]}, "run_times": {"this_property": ["Our DFT code, r²SCAN single point (11 atoms, 64 k-points): 7 s on 4 vCPUs (AMD EPYC).", "Our DFT code, HSE06 single point with band energies (11 atoms, 49 k-points, bands at 2 k-points): 30 s on 16 vCPUs (AMD EPYC).", "Our DFT code, r²SCAN single point with band energies (11 atoms, 147 k-points, bands at 4 k-points): 10 s on 4 vCPUs (AMD EPYC).", "Our DFT code, r²SCAN DFPT Γ-point phonons, permittivity and Born charges with their ground state (11 atoms, 64 k-points, further k-points of its own for the field's response): 15 s on 16 vCPUs (AMD EPYC).", "pydefect, finite-size charge corrections, 26 runs: 2 to 4 s each on 4 vCPUs, summing to 73 s.", "Its runs, timed or not, include those on the perfect crystal, and any on an element, but not those behind its hull of competing phases."]}}